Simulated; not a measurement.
{"formula": "Sr2Pd3Sn5", "space_group": "Ibam", "property": "electric field gradients and quadrupole couplings", "method": {"name": "r²SCAN", "program": "our DFT code", "known_error": "In our tests on 74 crystals, 83 quadrupole couplings of various elements lay typically 10% from the measured ones, and within 25% four times in five, though small ones can be far off."}, "notes": ["The gradients are for atoms at rest. Vzz is the tensor's principal value of largest size. A coupling is the size of eQVzz/h, for the isotope's tabulated quadrupole moment Q (Stone, IAEA, INDC(NDS)-0833, 2021). A site's number counts its element's sites in the structure's order.", "Spin–orbit coupling is left out, which can move the gradients at and beside Sn. In our tests it moved some heavy elements' by next to nothing, and Bi's in Bi₂Se₃ by over half."], "caution": "Some of these results are doubtful; see the notes after them.", "values": {"sites": {"Sr": {"Vzz_1e21_V_per_m2": 1.67, "asymmetry": 0.83, "isotope": "87Sr", "quadrupole_coupling_size_MHz": 12.3, "highest_NQR_line_MHz": 1.93}, "Pd1": {"Vzz_1e21_V_per_m2": 1.52, "asymmetry": 0.04, "Vzz_axis": "along b (towards a neighbouring Sn)", "isotope": "105Pd", "quadrupole_coupling_size_MHz": 24.2, "highest_NQR_line_MHz": 7.27}, "Pd2": {"Vzz_1e21_V_per_m2": -2.35, "asymmetry": 0.44, "Vzz_axis": "towards a neighbouring Sn", "isotope": "105Pd", "quadrupole_coupling_size_MHz": 37.6, "highest_NQR_line_MHz": 10.9}, "Sn1": {"Vzz_1e21_V_per_m2": -4.99, "asymmetry": 0.82}, "Sn2": {"Vzz_1e21_V_per_m2": -13.4, "asymmetry": 0.35}, "Sn3": {"Vzz_1e21_V_per_m2": -14.5, "asymmetry": 0.05}}}, "structure": {"cell": {"a": 11.272, "b": 13.003, "c": 6.601}, "sites": [["Sr", "8j", 0.2355, 0.3615, 0], ["Pd", "4a", 0, 0, 0.25], ["Pd", "8j", 0.1133, 0.6343, 0], ["Sn", "4b", 0.5, 0, 0.25], ["Sn", "8g", 0, 0.2335, 0.25], ["Sn", "8j", 0.1563, 0.0961, 0]], "relaxed_in": "r²SCAN", "starting_structure": "a calculated one from the Open Quantum Materials Database"}, "ground_state": {"method": "r²SCAN", "program": "our DFT code", "energy_above_hull_meV_per_atom": 0, "magnetic_order": "none"}, "notes_on_the_results": {"notes": ["At Pd1, a coarser mesh of k-points changes the gradient by 9%.", "By Löwdin's projections, Pd1's d orbitals hold 9.37 electrons, and dxy + dx²−y² − (dxz + dyz)/2 − dz² is −0.03, with z along the axis of Vzz; Pd2's d orbitals hold 9.34 electrons, and dxy + dx²−y² − (dxz + dyz)/2 − dz² is −0.02, with z along the axis of Vzz. These counts move charge from anions to cations, so they compare only between sites with like neighbours, and to about 0.03 electron. A positive imbalance makes Vzz more positive, but uneven p orbitals, which aren't counted, often outweigh it.", "The gradient at Pd1 and Pd2 is what is left of large parts that cancel. In our repeats of gradients over 0.3 × 10²¹ V/m² that passed our other checks, our DFT code's and VASP's sizes differed by over a quarter at 3 of 36 sites of Pd and 12 of 55 of Pt.", "At Sr, Sn1, Sn2 and Sn3, a coarser mesh of k-points may change the gradient by up to a quarter, or by 0.04 × 10²¹ V/m² where it is small.", "Where the asymmetry is near 1, Vzz's sign and axis say little."]}, "run_times": {"this_property": ["Our DFT code, r²SCAN single point with electric field gradients, 2 runs (20 atoms): 15 s (256 k-points) and 24 s (432 k-points) on 16 vCPUs (AMD EPYC).", "Our DFT code, r²SCAN single point (20 atoms, 256 k-points): 44 s on 16 vCPUs (Intel Xeon).", "Together these used 22 vCPU-minutes."]}}